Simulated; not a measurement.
{"formula": "Sc4Cu3Ga16", "space_group": "P4/mmm", "property": "plasma frequency and Fermi velocity", "method": {"name": "r²SCAN", "program": "The DFT code and BoltzTraP2 26.3.1", "known_error": "In our tests on 28 metals, its plasma frequencies missed the measured ones by 13% in the median and were mostly too high, most of all in the magnets Fe and FeSn, at 1.7 and 2.6 times the measured."}, "notes": ["BoltzTraP2 interpolated the bands from 888 irreducible k-points. The sums over the Fermi surface are at 300 K, without spin–orbit coupling. The plasma frequency is Drude's, unscreened. All electrons are taken to have one mean free path λ, which isn't calculated. Correlations that make electrons heavier are left out."], "structure": {"cell": {"a": 6.016, "c": 10.588}, "sites": [["Sc", "4i", 0, 0.5, 0.1886], ["Cu", "1a", 0, 0, 0], ["Cu", "2e", 0, 0.5, 0.5], ["Ga", "2g", 0, 0, 0.2298], ["Ga", "2h", 0.5, 0.5, 0.1993], ["Ga", "4j", 0.2841, 0.2841, 0], ["Ga", "8r", 0.2574, 0.2574, 0.3751]], "relaxed_in": "r²SCAN", "starting_structure": "a calculated one from the Alexandria database"}, "values": {"plasma_frequency_eV": 4.03, "rms_fermi_velocity_1e5_m_per_s": 5.27, "resistivity_times_mean_free_path_1e-16_ohm_m2": 17.6, "lowest_plasma_frequency_eV": 3.37, "highest_plasma_frequency_eV": 4.32, "resistivity_times_mean_free_path_along_best_axis_1e-16_ohm_m2": 15.8, "resistivity_times_mean_free_path_along_worst_axis_1e-16_ohm_m2": 22.8}, "ground_state": {"method": "r²SCAN", "program": "dft", "energy_above_hull_meV_per_atom": 47, "magnetic_order": "none"}, "notes_on_the_results": {"notes": ["The plasma frequency is 4.32 eV in the ab plane and 3.37 along c, with a root mean square of 4.03. On their own k-mesh, these sums have 0.37 states per eV and atom at the Fermi level.", "The resistivity times λ is 15.8 × 10⁻¹⁶ Ω m² in the ab plane and 22.8 along c, with a harmonic mean of 17.6."]}, "run_times": {"this_property": ["r²SCAN single point with band energies, 9 runs (23 atoms, 128 k-points): from 19 s (bands at 30 k-points) to 3.0 min (bands at 888 k-points) on 16 vCPUs (Intel Xeon), summing to 13 min.", "BoltzTraP2, band interpolation and Boltzmann transport, 5 runs (23 atoms, 8 bands): from 4 s (30 irreducible k-points) to 12 s (888 irreducible k-points) on 4 vCPUs (AMD EPYC), summing to 30 s.", "Together these used 3.4 vCPU-hours."]}}